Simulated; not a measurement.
{"series": "Ions by the loss of X from NHX, in the gas", "what_changes": "the ligand X", "about": "These values are gathered from the members' own records, and the series may have further members that aren't given here. A pair of members is compared in the methods that have both. The methods disagree on it if two put it in opposite orders, each by more than any stated margin, and it's otherwise too close to tell if one is within that margin. Signs are counted likewise. A percentage is null where the mean size is within the margin. Agreement between methods doesn't show that they're right.", "quantities": [{"quantity": "the threshold at 0 K of dissociative attachment, with the electron on what is lost, in eV", "methods_and_checks": ["A threshold is the least energy that an electron has to bring for the parts at rest, with no barrier or resonance calculated, and a negative one means that the step gives out energy. Single points in PySCF, in a triple-zeta basis with diffuse functions (quadruple zeta for CCSD(T)), on ωB97X-D3(BJ) structures, with a shared spin–orbit shift and, unless the value is vertical, zero-point energy. A member may never have been made. Each ion has the lowest form that any start reached. Other isomers weren't searched for, and may lie lower. Thresholds of attachment aren't checked against measurements."], "members": [{"member": "e⁻ + NH2 → NH + H⁻ (X = H)", "ωB97M-V": 3.19, "PBE0-D3(BJ)": 3.32, "r²SCAN-D4": 3.28, "B2GP-PLYP-D3(BJ)": 3.38, "CCSD(T)": 3.22}, {"member": "e⁻ + NHCl → NH + Cl⁻ (X = Cl)", "ωB97M-V": -0.9, "PBE0-D3(BJ)": -0.77, "r²SCAN-D4": -0.8, "B2GP-PLYP-D3(BJ)": -0.99, "CCSD(T)": -0.95}, {"member": "e⁻ + NHBr → NH + Br⁻ (X = Br)", "ωB97M-V": -1.14, "PBE0-D3(BJ)": -1.02, "r²SCAN-D4": -1.03, "B2GP-PLYP-D3(BJ)": -1.2, "CCSD(T)": -1.17}], "agreement": {"margin": 0.05, "all methods": {"on_each_member's_sign": {"agree": 3, "disagree": 0}, "on_each_pair's_order": {"agree": 3, "disagree": 0}}, "PBE0-D3(BJ) against ωB97M-V": {"on_each_member's_sign": {"agree": 3, "disagree": 0}, "on_each_pair's_order": {"agree": 3, "disagree": 0}, "mean_difference": 0.127, "mean_absolute_difference_as_percent_of_the_mean_size": 7.3, "mean_absolute_difference_in_changes_between_members_as_percent_of_their_mean_size": 0.2}, "r²SCAN-D4 against ωB97M-V": {"on_each_member's_sign": {"agree": 3, "disagree": 0}, "on_each_pair's_order": {"agree": 3, "disagree": 0}, "mean_difference": 0.1, "mean_absolute_difference_as_percent_of_the_mean_size": 5.7, "mean_absolute_difference_in_changes_between_members_as_percent_of_their_mean_size": 0.5}, "B2GP-PLYP-D3(BJ) against ωB97M-V": {"on_each_member's_sign": {"agree": 3, "disagree": 0}, "on_each_pair's_order": {"agree": 3, "disagree": 0}, "mean_difference": 0.0133, "mean_absolute_difference_as_percent_of_the_mean_size": 6.5, "mean_absolute_difference_in_changes_between_members_as_percent_of_their_mean_size": 6.5}, "CCSD(T) against ωB97M-V": {"on_each_member's_sign": {"agree": 3, "disagree": 0}, "on_each_pair's_order": {"agree": 3, "disagree": 0}, "mean_difference": -0.0167, "mean_absolute_difference_as_percent_of_the_mean_size": 2.1, "mean_absolute_difference_in_changes_between_members_as_percent_of_their_mean_size": 1.8}}}, {"quantity": "the threshold at 0 K of dissociative ionisation, in eV", "methods_and_checks": ["A threshold is the least energy that an electron has to bring for the parts at rest, with no barrier or resonance calculated, and a negative one means that the step gives out energy. Single points in PySCF, in a triple-zeta basis with diffuse functions (quadruple zeta for CCSD(T)), on ωB97X-D3(BJ) structures, with a shared spin–orbit shift and, unless the value is vertical, zero-point energy. A member may never have been made. Each ion has the lowest form that any start reached. Other isomers weren't searched for, and may lie lower. The check that follows covers only the members that are marked as within it. On 16 measured thresholds of dissociative ionisation (of halomethanes, three hydrides and three carbonyls), ωB97M-V is off by a mean of 0.25 eV (2.1%), which passes the limit of 3% that was set beforehand, as do its trends."], "members": [{"member": "e⁻ + NH2 → NH⁺ + H + 2 e⁻ (X = H)", "note": "The methods disagree on the spin of NH⁺: the quartet is lower in PBE0-D3(BJ) and r²SCAN-D4, by up to 0.21 eV. The relaxed NH⁺ is taken as the doublet in every method. In the reference determinant of CCSD(T), NH⁺ is a mixture of spins (⟨S²⟩ is 1.07, against 0.75 for a pure doublet), which makes CCSD(T) less sure.", "ωB97M-V": 17.4, "PBE0-D3(BJ)": 17.6, "r²SCAN-D4": 17.59, "B2GP-PLYP-D3(BJ)": 17.41, "CCSD(T)": 17.42}, {"member": "e⁻ + NHCl → NH⁺ + Cl + 2 e⁻ (X = Cl)", "note": "The methods disagree on the spin of NH⁺: the quartet is lower in PBE0-D3(BJ) and r²SCAN-D4, by up to 0.21 eV. The relaxed NH⁺ is taken as the doublet in every method. In the reference determinant of CCSD(T), NH⁺ is a mixture of spins (⟨S²⟩ is 1.07, against 0.75 for a pure doublet), which makes CCSD(T) less sure.", "ωB97M-V": 16.13, "PBE0-D3(BJ)": 16.45, "r²SCAN-D4": 16.4, "B2GP-PLYP-D3(BJ)": 16.04, "CCSD(T)": 16.06}, {"member": "e⁻ + NHBr → NH⁺ + Br + 2 e⁻ (X = Br)", "note": "The methods disagree on the spin of NH⁺: the quartet is lower in PBE0-D3(BJ) and r²SCAN-D4, by up to 0.21 eV. The relaxed NH⁺ is taken as the doublet in every method. In the reference determinant of CCSD(T), NH⁺ is a mixture of spins (⟨S²⟩ is 1.07, against 0.75 for a pure doublet), which makes CCSD(T) less sure.", "ωB97M-V": 15.53, "PBE0-D3(BJ)": 15.94, "r²SCAN-D4": 15.93, "B2GP-PLYP-D3(BJ)": 15.55, "CCSD(T)": 15.58}], "agreement": {"margin": 0.05, "all methods": {"on_each_member's_sign": {"agree": 3, "disagree": 0}, "on_each_pair's_order": {"agree": 3, "disagree": 0}}, "PBE0-D3(BJ) against ωB97M-V": {"on_each_member's_sign": {"agree": 3, "disagree": 0}, "on_each_pair's_order": {"agree": 3, "disagree": 0}, "mean_difference": 0.31, "mean_absolute_difference_as_percent_of_the_mean_size": 1.9, "mean_absolute_difference_in_changes_between_members_as_percent_of_their_mean_size": 11.2}, "r²SCAN-D4 against ωB97M-V": {"on_each_member's_sign": {"agree": 3, "disagree": 0}, "on_each_pair's_order": {"agree": 3, "disagree": 0}, "mean_difference": 0.287, "mean_absolute_difference_as_percent_of_the_mean_size": 1.8, "mean_absolute_difference_in_changes_between_members_as_percent_of_their_mean_size": 11.2}, "B2GP-PLYP-D3(BJ) against ωB97M-V": {"on_each_member's_sign": {"agree": 3, "disagree": 0}, "on_each_pair's_order": {"agree": 3, "disagree": 0}, "mean_difference": -0.02, "mean_absolute_difference_as_percent_of_the_mean_size": 0.2, "mean_absolute_difference_in_changes_between_members_as_percent_of_their_mean_size": 5.9}, "CCSD(T) against ωB97M-V": {"on_each_member's_sign": {"agree": 3, "disagree": 0}, "on_each_pair's_order": {"agree": 3, "disagree": 0}, "mean_difference": 0.0, "mean_absolute_difference_as_percent_of_the_mean_size": 0.3, "mean_absolute_difference_in_changes_between_members_as_percent_of_their_mean_size": 6.4}}}, {"quantity": "the threshold at 0 K of dissociative attachment, with the electron on what remains, in eV", "methods_and_checks": ["A threshold is the least energy that an electron has to bring for the parts at rest, with no barrier or resonance calculated, and a negative one means that the step gives out energy. Single points in PySCF, in a triple-zeta basis with diffuse functions (quadruple zeta for CCSD(T)), on ωB97X-D3(BJ) structures, with a shared spin–orbit shift and, unless the value is vertical, zero-point energy. A member may never have been made. Each ion has the lowest form that any start reached. Other isomers weren't searched for, and may lie lower. Thresholds of attachment aren't checked against measurements."], "members": [{"member": "e⁻ + NH2 → NH⁻ + H (X = H)", "ωB97M-V": 3.65, "PBE0-D3(BJ)": 3.68, "r²SCAN-D4": 3.66, "B2GP-PLYP-D3(BJ)": 3.64, "CCSD(T)": 3.63}, {"member": "e⁻ + NHCl → NH⁻ + Cl (X = Cl)", "ωB97M-V": 2.38, "PBE0-D3(BJ)": 2.52, "r²SCAN-D4": 2.47, "B2GP-PLYP-D3(BJ)": 2.28, "CCSD(T)": 2.26}, {"member": "e⁻ + NHBr → NH⁻ + Br (X = Br)", "ωB97M-V": 1.78, "PBE0-D3(BJ)": 2.01, "r²SCAN-D4": 1.99, "B2GP-PLYP-D3(BJ)": 1.79, "CCSD(T)": 1.78}], "agreement": {"margin": 0.05, "all methods": {"on_each_member's_sign": {"agree": 3, "disagree": 0}, "on_each_pair's_order": {"agree": 3, "disagree": 0}}, "PBE0-D3(BJ) against ωB97M-V": {"on_each_member's_sign": {"agree": 3, "disagree": 0}, "on_each_pair's_order": {"agree": 3, "disagree": 0}, "mean_difference": 0.133, "mean_absolute_difference_as_percent_of_the_mean_size": 5.1, "mean_absolute_difference_in_changes_between_members_as_percent_of_their_mean_size": 10.7}, "r²SCAN-D4 against ωB97M-V": {"on_each_member's_sign": {"agree": 3, "disagree": 0}, "on_each_pair's_order": {"agree": 3, "disagree": 0}, "mean_difference": 0.103, "mean_absolute_difference_as_percent_of_the_mean_size": 4.0, "mean_absolute_difference_in_changes_between_members_as_percent_of_their_mean_size": 10.7}, "B2GP-PLYP-D3(BJ) against ωB97M-V": {"on_each_member's_sign": {"agree": 3, "disagree": 0}, "on_each_pair's_order": {"agree": 3, "disagree": 0}, "mean_difference": -0.0333, "mean_absolute_difference_as_percent_of_the_mean_size": 1.5, "mean_absolute_difference_in_changes_between_members_as_percent_of_their_mean_size": 5.9}, "CCSD(T) against ωB97M-V": {"on_each_member's_sign": {"agree": 3, "disagree": 0}, "on_each_pair's_order": {"agree": 3, "disagree": 0}, "mean_difference": -0.0467, "mean_absolute_difference_as_percent_of_the_mean_size": 1.8, "mean_absolute_difference_in_changes_between_members_as_percent_of_their_mean_size": 6.4}}}]}